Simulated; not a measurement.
{"formula": "Ba3CdTa2O9", "space_group": "P-3m1", "property": "point defect", "of": {"defect": "Ba on Cd's site"}, "method": {"name": "HSE06 supercell at one k-point, with the atoms held where r²SCAN left them after a search in PBEsol, and corrected for its size", "program": "VASP 6.6.1, with our DFT code for the band gap and the permittivities, and pydefect 0.10.1 for the correction"}, "notes": ["Charges from +2 to −2 were calculated, in a supercell of 90 atoms whose images lie 10.2 Å apart. There, at one mean-value k-point, away from Γ, VASP relaxed 16 defect structures with PBEsol, and then, with r²SCAN, the best at each charge that the defect held. A relaxation stops, often at its first step in the second functional, once it is predicted to gain under 4 meV more in the first or 8 meV in the second, and that gain is counted. One that runs out of steps may have up to 50 meV left. The size correction (after Kumagai and Oba) uses a static permittivity of 32 to 52 by axis.", "An electron that might trap itself beside it wasn't sought. This Ba has no valence electron left to give once the defect's charge is 0, so at +2 the further holes are on the host's atoms. Only the nearest neighbours are listed, so longer bonds may be left out.", "The remaining notes are on the crystal's structure and ground state.", "In a wide-gap oxide of Ti, V, Nb, Ta, Mo or W, the gap in r²SCAN is typically 0 to 15% below the measured edge of absorption, by our tests.", "With spin–orbit coupling a gap in r²SCAN is usually too narrow, so it needn't be nearer the real one than the gap without."], "caution": "Some of these results are doubtful; see the notes after them.", "structure": {"cell": {"a": 5.885, "c": 7.273}, "sites": [["Ba", "1a", 0, 0, 0], ["Ba", "2d", "1/3", "2/3", 0.3369], ["Cd", "1b", 0, 0, 0.5], ["Ta", "2d", "1/3", "2/3", 0.832], ["O", "3e", 0.5, 0, 0], ["O", "6i", 0.1767, 0.8233, 0.6864]], "relaxed_in": "r²SCAN", "starting_structure": "a calculated one from the Materials Project"}, "values": {"host_band_gap_eV": 5.09, "stable_charges": [2, 0], "transition_levels": [{"charges": "+2/0", "above_valence_band_eV": 1.28, "below_conduction_band_eV": 3.81}]}, "ground_state": {"method": "r²SCAN", "program": "our DFT code", "energy_above_hull_meV_per_atom": 0, "magnetic_order": "none"}, "notes_on_the_results": {"notes": ["VASP then ran HSE06 on four of the defect's structures and on the perfect cell, with the atoms held. Those are the states that were stable in r²SCAN or might become so, and the hybrid hasn't tested any other charge. The valence-band top is the perfect cell's highest level, moved by r²SCAN's step from its k-point to the true top, and the gap of 5.1 eV is HSE06's by our DFT code. These values leave out spin–orbit coupling, which narrows the ground state's gap by 0.14 eV.", "As the Fermi level rises through the gap, the defect's charge goes from +2 to 0. (+2/0) lies 1.28 eV above the valence-band top and 3.81 eV below the conduction-band bottom. It takes more than one electron at once (negative U), and there the charge +1 lies 0.30 eV higher. No negative state was found to be stable in the gap.", "Counting from the valence-band top, the study from r²SCAN's energies, in the same gap, has (+2/0) at 1.28 eV.", "At a charge of 0, it has 6 O at 2.40 to 2.49 Å, where Cd had 6 O at 2.25 Å. At a charge of +2, it has 6 O at 2.43 to 2.72 Å, where Cd had 6 O at 2.25 Å, and lies 0.5 Å off the site, and one O atom has moved 1.4 Å off its site, and two O have formed a bond of 1.49 Å.", "At a charge of +2, HSE06 leaves a force of 0.8 eV/Å, net of any in the perfect cell, on an atom, so that state might gain up to some tenths of an eV by relaxing.", "In the study in r²SCAN, but for the move of the valence-band top to HSE06's, the last hole at a charge of +2 is bound hardly more deeply, if at all, than one that traps itself in the perfect crystal, which gains 0.72 eV with its self-interaction avoided. So it may belong or pass to the host, and that charge may not be stable. In such a compound of Ta, HSE06's gap may be too wide as well as too narrow, and the levels' depths err with it."], "on_the_method": {"known_error": "This sort of defect wasn't checked systematically, but donors' levels deeper than 0.1 eV were 0.3 eV from measured ones on average, and anion vacancies' 0.5 eV."}}, "run_times": {"this_property": ["Our DFT code, r²SCAN single point (15 atoms, 4×4×4 k-mesh): 4 s on 4 vCPUs (AMD EPYC 9R45).", "Our DFT code, HSE06 single point with band energies (15 atoms, 36 k-points, bands at 3 k-points): 76 s on 16 vCPUs (Intel Xeon).", "Our DFT code, r²SCAN single point with band energies (15 atoms, 100 k-points, bands at 4 k-points): 16 s on 4 vCPUs (Intel Xeon).", "Our DFT code, r²SCAN DFPT Γ-point phonons, permittivity and Born charges with their ground state (15 atoms, 4×4×4 k-mesh, further k-points of its own for the field's response): 34 s on 16 vCPUs (AMD EPYC).", "pydefect, finite-size charge corrections, 24 runs: 1 to 6 s each on 4 vCPUs, summing to 54 s.", "Its runs, timed or not, include those on the perfect crystal, and the semilocal search for the defect's structures."]}}